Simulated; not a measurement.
{"formula": "RbCeTe2", "space_group": "R-3m", "property": "surface energy and band edges", "of": {"face": "(1 0 -1 4)", "termination": "Te, with RbCe at 0.19 Å beneath it as cut"}, "method": {"name": "r²SCAN+rVV10 on a slab", "program": "dft", "known_error": "Magnets with a gap are untested, and on ten faces of other crystals ionisation energies were on average 0.8 eV too low in r²SCAN and 0.4 eV off in HSE06, and up to 1.7 and 1.1 too low."}, "notes": ["The slab was started in the crystal's magnetic order, and no other was tried at the face.", "Its f electrons can settle in other orbitals than the crystal's, which isn't checked directly. In our tests that moved a metal's surface energy by about 0.1 J/m², and made an oxide's far too high.", "The moments are sizes, for each element's outermost atoms, however deep those lie. Each is within a sphere whose radius is about 0.4 of its atom's shortest bond, so a change in that bond at the face changes the value by that alone.", "The cut breaks 4.3 Ce–Te (3.21 Å) and 4.3 Rb–Te (3.65 Å) bonds per nm², for the two new faces together.", "The slab's atoms weren't shaken in DFT, so any distortion that orders the orbitals at the face may have been missed. In our tests with a U on six faces whose ions have a choice of orbitals, shaking lowered two surface energies, by 12 and 23%.", "The slab is bare and stoichiometric. A learned potential (PET-OMat) chose its cut and starting positions, from which r²SCAN+rVV10 relaxed it, with its middle held. A reconstruction may have been missed.", "The values leave out spin–orbit coupling.", "The remaining notes are on the crystal's structure and ground state.", "r²SCAN leaves the 4f electron of trivalent Ce at the Fermi level, which can make an insulator a metal. A partly filled 4f shell has several states in r²SCAN, and a calculation can end in one that is up to 0.1 eV per atom above the lowest.", "r²SCAN+rVV10 can choose the wrong magnetic order, or give one to a crystal that really has none."], "caution": "Some of these results are doubtful; see the notes after them.", "values": {"surface_energy_J_per_m2": 0.38, "ionisation_energy_eV": 3.96, "electron_affinity_eV": 2.95, "gap_at_face_eV": 1.01, "tensile_surface_stress_averaged_over_directions_N_per_m": 0.3, "outer_atoms_move_out_from_slab_middle_A": {"Te": 0.03}, "moment_within_spheres_of_topmost_atoms_μB": {"Ce": 1.05}, "their_moment_within_spheres_in_the_crystal_μB": {"Ce": 1.04}}, "structure": {"cell": {"a": 4.672, "c": 25.226}, "sites": [["Rb", "3a", 0, 0, 0], ["Ce", "3b", 0, 0, 0.5], ["Te", "6c", 0, 0, 0.236]], "relaxed_in": "r²SCAN+rVV10", "starting_structure": "a measured one from the Crystallography Open Database", "slab": {"atoms": 48, "thickness_A": 20.4, "surface_cell": {"a": 9.34, "b": 11.03, "gamma": 64.9}}}, "ground_state": {"method": "r²SCAN+rVV10", "program": "dft", "energy_above_hull_meV_per_atom": 0, "magnetic_order": "antiferromagnetic"}, "notes_on_the_results": {"notes": ["Those differ slightly, which adds to the error of any difference between the runs, and can by itself fail a check.", "A calculation of the band edges in HSE06 failed.", "The remaining notes are on the crystal's structure and ground state.", "Beside the open 4f shell of trivalent Ce, the gap in r²SCAN+rVV10 usually opens at the 4f levels, and one of this size was typically a third of HSE06's in our tests."]}, "run_times": {"this_property": ["The learned potential PET-OMat, first guess at the structure, which DFT may not use (8 atoms): 11 s on 4 vCPUs (AMD EPYC).", "The learned potential PET-OMat, screening and relaxations of candidate slabs, 3 runs (at most 96 atoms): from 26 s (1 face) to 4.8 min (13 faces) on 16 vCPUs (AMD EPYC), summing to 5.8 min.", "r²SCAN+rVV10 relaxation in a fixed cell (32 atoms, 4 k-points, spin-polarised, cell with vacuum, 4 steps): 6 s on one H100 GPU.", "r²SCAN+rVV10 relaxation in a fixed cell, 3 runs (spin-polarised, cell with vacuum): from 80 s (48 atoms, 4 k-points, 5 steps) to 6.2 min (48 atoms, 9 k-points, 4 steps) on 16 vCPUs (AMD EPYC), summing to 9.0 min.", "r²SCAN+rVV10 single point (32 atoms, 6 k-points, spin-polarised, cell with vacuum): 5 s on one H100 GPU.", "r²SCAN+rVV10 single point, 3 runs (spin-polarised): from 32 s (8 atoms, 96 k-points) to 56 s (16 atoms, 60 k-points) on 4 vCPUs, summing to 2.3 min.", "r²SCAN+rVV10 single point, 5 runs (spin-polarised, cell with vacuum): from 43 s (32 atoms, 4 k-points) to 6.8 min (48 atoms, 12 k-points) on 16 vCPUs, summing to 12 min.", "r²SCAN+rVV10 single point with band energies, 2 runs (48 atoms, spin-polarised, cell with vacuum): 2.5 min (6 k-points, bands at 14 k-points) and 5.8 min (12 k-points, bands at 17 k-points) on 16 vCPUs (AMD EPYC).", "HSE06 single point with band energies (8 atoms, 30 k-points, bands at 3 k-points, spin-polarised): 3.6 min on 16 vCPUs (AMD EPYC).", "r²SCAN+rVV10 single point with band energies (8 atoms, 30 k-points, bands at 1 k-point, spin-polarised): 77 s on 4 vCPUs (Intel Xeon).", "r²SCAN+rVV10 single point with band energies (24 atoms, 24 k-points, bands at 22 k-points, spin-polarised, cell with vacuum): 49 min on 32 vCPUs (AMD EPYC).", "HSE06 single point, with its SCF unconverged, 4 runs (32 atoms, 4 k-points, spin-polarised, cell with vacuum): 10 to 20 min each on 32 vCPUs, summing to 54 min.", "r²SCAN+rVV10 relaxation in a fixed cell, with its SCF unconverged (16 atoms, 8 k-points, spin-polarised, cell with vacuum): 11 min on 4 vCPUs (AMD EPYC 9R45).", "r²SCAN+rVV10 relaxation in a fixed cell, with its SCF unconverged (24 atoms, 15 k-points, spin-polarised, cell with vacuum): 9.8 min on 16 vCPUs (AMD EPYC).", "r²SCAN+rVV10 relaxation in a fixed cell (16 atoms, 8 k-points, spin-polarised, cell with vacuum, 4 steps): 15 min on 16 vCPUs (AMD EPYC).", "r²SCAN+rVV10 relaxation in a fixed cell (24 atoms, 15 k-points, spin-polarised, cell with vacuum, 2 steps): 21 min on 32 vCPUs (AMD EPYC).", "r²SCAN+rVV10 single point (16 atoms, 24 k-points, spin-polarised, cell with vacuum): 7.5 min on 16 vCPUs (AMD EPYC).", "r²SCAN+rVV10 single point (24 atoms, 24 k-points, spin-polarised, cell with vacuum): 27 min on 32 vCPUs (AMD EPYC).", "r²SCAN+rVV10 single point, with its SCF unconverged (24 atoms, 24 k-points, spin-polarised, cell with vacuum): 13 min on 16 vCPUs (AMD EPYC).", "r²SCAN+rVV10 single point with band energies, with its SCF unconverged (24 atoms, 24 k-points, bands at 22 k-points, spin-polarised, cell with vacuum): 15 min on 16 vCPUs (AMD EPYC).", "Together these used 108 vCPU-hours and 10 s of an H100.", "These runs were for 3 cuts of its faces together."]}}